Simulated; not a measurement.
{"formula": "C19H12CoN4O4", "space_group": "Cc", "property": "relaxed structure and formation energy", "method": {"name": "r²SCAN+rVV10", "program": "dft", "known_error": "On molecular and organic crystals with hydrogen in our tests, none with a Hubbard U, it put 14 formation energies 0.1 eV per atom below their measured enthalpies, and made volumes 5% too small, on average. Its competing phases and elements may have used any of our builds. Put on one zero, their energies agreed within 0.13 meV per atom in nine of ten, but about one magnetic run in fifty ended in another state."}, "notes": ["The hull is built from a list of measured and predicted phases of these elements, in the same method. Most of those were relaxed by a learned potential and then loosely by DFT, which in a few left the potential's cell as it was.", "In our tests the cohesive energies of 22 transition metals missed by 0.4 eV per atom on average, and a compound carries its elements' errors in proportion.", "The formation energy leaves out zero-point energy, which matters with so much hydrogen, and in our tests those of compounds rich in N–H bonds lay 0.06 to 0.19 eV per atom below their measured enthalpies.", "An organic compound can lie far above the hull and still keep, since its bonds change only over high barriers.", "The groups are judged by their atoms' distances, and leave out bonds to metals.", "A label such as C1 counts that element's sites, in the structure's order.", "The formation energy is relative to ferromagnetic fcc Co (lower in r²SCAN+rVV10 than its usual form), graphite, O₂ molecules, N₂ molecules and H₂ molecules.", "Our list of phases has no other structure of this formula, so none was compared.", "Without a U, the gap in r²SCAN+rVV10 of a compound with moments on an open d shell can be several times too narrow.", "r²SCAN+rVV10 can choose the wrong magnetic order, or give one to a crystal that really has none."], "caution": "Some of these results are doubtful; see the notes after them.", "values": {"formation_energy_eV_per_atom": -0.181, "energy_above_hull_meV_per_atom": 221, "cohesive_energy_eV_per_atom": 5.43, "band_gap_eV": 1.59, "gap_is_direct": true, "least_direct_gap_eV": 1.59, "density_g_per_cm3": 1.75, "volume_Å3_per_atom": 9.92, "magnetic_order": "ferromagnetic", "kind_of_order_is_decided_in_this_method": false, "net_moment_μB_per_formula_unit": 3.0, "covalent_groups_of_non_metals_per_formula_unit": {"C9H4N2O4": 1, "C10H8N2": 1}, "dimensions_of_bonding": 2, "is_polar": true, "nearest_neighbours_Å": {"N–H": 1.03, "C–H": 1.08, "C–O": 1.25, "C–N": 1.33, "C–C": 1.38, "Co–O": 2.03}, "neighbours": {"Co": "2 O at 2.03 Å and 3 N (2 at 2.05 and 1 at 2.12 Å) [distorted CoO₂N₃ trigonal bipyramid]", "C1, C2, C4, C7, C10, C11, C16, C18 and C19": "1 H at 1.08 Å and 2 C at 1.38 to 1.40 Å (C–C–C 118 to 121°)", "C3 and C5": "1 N at 1.34 to 1.35 Å and 2 C at 1.39 to 1.46 Å", "C6 and C17": "1 H at 1.08 to 1.09 Å, 1 N at 1.33 to 1.34 Å and 1 C at 1.39 Å (N–C–C 122 to 123°)", "C8, C9 and C15": "3 C at 1.39 to 1.50 Å", "C12 and C14": "1 O at 1.25 to 1.27 Å, 1 N at 1.33 to 1.35 Å and 1 C at 1.45 to 1.47 Å", "C13": "2 O at 1.25 and 1.28 Å (123° apart) and 1 C at 1.50 Å", "O1 and O3": "1 C at 1.25 Å", "O2 and O4": "1 C at 1.27 to 1.28 Å and 1 Co at 2.03 Å (C–O–Co 110 to 124°)", "N1 and N4": "2 C at 1.33 to 1.35 Å (119° apart) and 1 Co at 2.05 to 2.12 Å", "N2": "1 C at 1.35 Å, 1 N at 1.37 Å (C–N–N 120°) and 1 Co at 2.05 Å", "N3": "1 H at 1.03 Å, 1 C at 1.33 Å and 1 N at 1.37 Å (C–N–N 128°)", "H1, H2, H3, H4, H5, H6, H7, H8, H9, H10 and H11": "1 C at 1.08 to 1.09 Å", "H12": "1 N at 1.03 Å, facing 1 O at 1.75 Å (N–H···O 152°)"}, "lowest_mixture_of_other_formulas": [{"formula": "NH4CH2O2N", "space_group": "Ibam", "share_of_atoms": 0.55, "formation_energy_eV_per_atom": -0.731, "structure_is_from": "the Materials Project"}, {"formula": "C", "share_of_atoms": 0.425}, {"formula": "Co", "share_of_atoms": 0.025}], "energy_above_that_mixture_meV_per_atom": 221}, "structure": {"cell": {"a": 9.929, "b": 23.45, "c": 7.774, "beta": 118.75}, "sites": [["Co", "4a", 0.0019, 0.1116, -0.008], ["C", "4a", 0.0083, 0.4353, 0.5863], ["C", "4a", 0.0154, 0.2925, 0.0529], ["C", "4a", 0.0218, 0.2336, 0.0794], ["C", "4a", 0.0814, 0.4489, 0.1506], ["C", "4a", 0.0827, 0.2072, 0.273], ["C", "4a", 0.1326, 0.1218, 0.4396], ["C", "4a", 0.1306, 0.2382, 0.4455], ["C", "4a", 0.1478, 0.4547, 0.6056], ["C", "4a", 0.185, 0.487, 0.1396], ["C", "4a", 0.1817, 0.1493, 0.6182], ["C", "4a", 0.182, 0.2085, 0.62], ["C", "4a", 0.2488, 0.4156, 0.5735], ["C", "4a", 0.2546, 0.0459, 0.0764], ["C", "4a", 0.3314, 0.4674, 0.1633], ["C", "4a", 0.4063, 0.0268, 0.0993], ["C", "4a", 0.3988, 0.2237, 0.2075], ["C", "4a", 0.4098, 0.2818, 0.2444], ["C", "4a", 0.4442, 0.0313, 0.6314], ["C", "4a", 0.453, 0.1859, 0.3645], ["O", "4a", 0.1671, 0.0093, 0.0869], ["O", "4a", 0.2209, 0.0988, 0.0455], ["O", "4a", 0.2153, 0.3644, 0.5283], ["O", "4a", 0.3825, 0.4167, 0.2115], ["N", "4a", 0.0866, 0.1499, 0.2717], ["N", "4a", 0.377, 0.4375, 0.5817], ["N", "4a", 0.4136, 0.4935, 0.6308], ["N", "4a", 0.4705, 0.3029, 0.4266], ["H", "4a", 0.0591, 0.3202, 0.1797], ["H", "4a", 0.1136, 0.4045, 0.1801], ["H", "4a", 0.1292, 0.0756, 0.4308], ["H", "4a", 0.1303, 0.2843, 0.4468], ["H", "4a", 0.2161, 0.1247, 0.7509], ["H", "4a", 0.2196, 0.2322, 0.7552], ["H", "4a", 0.3479, 0.2078, 0.0586], ["H", "4a", 0.3649, 0.0601, 0.6444], ["H", "4a", 0.3696, 0.3132, 0.1276], ["H", "4a", 0.4442, 0.1403, 0.3383], ["H", "4a", 0.4808, 0.1096, 0.0574], ["H", "4a", 0.5166, 0.4963, 0.1378]], "relaxed_in": "r²SCAN+rVV10", "before_relaxation": {"source": "a measured one from the Crystallography Open Database", "space_group": "Cc", "cell": {"a": 9.946, "b": 23.685, "c": 7.949, "beta": 117.68}, "sites": [["Co", "4a", 0, 0.111, 0], ["C", "4a", 0.0054, 0.4361, 0.5826], ["C", "4a", 0.0242, 0.2919, 0.0488], ["C", "4a", 0.0283, 0.2337, 0.0789], ["C", "4a", 0.0762, 0.4497, 0.1559], ["C", "4a", 0.0869, 0.2084, 0.2698], ["C", "4a", 0.1309, 0.1258, 0.4387], ["C", "4a", 0.1394, 0.2397, 0.4359], ["C", "4a", 0.1454, 0.4564, 0.6056], ["C", "4a", 0.18, 0.4862, 0.1422], ["C", "4a", 0.1846, 0.1546, 0.6105], ["C", "4a", 0.1886, 0.2117, 0.6063], ["C", "4a", 0.2499, 0.4186, 0.5764], ["C", "4a", 0.2507, 0.0467, 0.0748], ["C", "4a", 0.3282, 0.4657, 0.1699], ["C", "4a", 0.4029, 0.0277, 0.0972], ["C", "4a", 0.4122, 0.2248, 0.2175], ["C", "4a", 0.4189, 0.2828, 0.2558], ["C", "4a", 0.4397, 0.0299, 0.6349], ["C", "4a", 0.4632, 0.1882, 0.3664], ["O", "4a", 0.1659, 0.0117, 0.093], ["O", "4a", 0.2166, 0.0988, 0.0361], ["O", "4a", 0.2193, 0.3677, 0.5292], ["O", "4a", 0.3752, 0.4157, 0.2183], ["N", "4a", 0.0866, 0.1516, 0.2716], ["N", "4a", 0.3777, 0.4402, 0.5876], ["N", "4a", 0.411, 0.4966, 0.6371], ["N", "4a", 0.4771, 0.3031, 0.4316], ["H", "4a", 0.0647, 0.315, 0.1883], ["H", "4a", 0.0957, 0.41, 0.1703], ["H", "4a", 0.1157, 0.083, 0.4233], ["H", "4a", 0.1177, 0.284, 0.3973], ["H", "4a", 0.2057, 0.139, 0.7133], ["H", "4a", 0.2207, 0.228, 0.7273], ["H", "4a", 0.3687, 0.2089, 0.0803], ["H", "4a", 0.3827, 0.0531, 0.6513], ["H", "4a", 0.4047, 0.314, 0.1773], ["H", "4a", 0.4417, 0.145, 0.3123], ["H", "4a", 0.4867, 0.1068, 0.0493], ["H", "4a", 0.4887, 0.4953, 0.1383]]}}, "measured": ["The calculation began from the structure of COD 4310791 (Inorganic Chemistry, 2004, doi:10.1021/ic0351646)."], "notes_on_the_results": {"notes": ["DFT reaches this structure both by itself and after a learned potential has taken the relaxation's first steps. No distortion of lower symmetry was looked for, except any that an order of spins or orbitals brings, so the crystal may be unstable against one.", "The lowest orders that were compared lie within 1 meV per magnetic atom of each other, so in this method the crystal would order only below about 10 K, if at all, unless other pairs of spins couple more strongly.", "The strongest bonds, judged by their lengths, form layers, and the shortest contact between those is O–H at 2.03 Å. Between atoms other than H it is C–O at 3.06 Å.", "The magnetic order is undecided, since the lowest states are too close to rank with confidence.", "The band gap is direct, at the zone-boundary point k = (0, 1, 0). Both edges of the gap belong to the minority spin. The valence bands are as high at a point near k = (0.42, 0.17, −0.29), to within 0.01 eV. Here k is in the reciprocal axes of the conventional cell."]}, "run_times": {"relaxation_and_ground_state": ["The learned potential PET-OMat, first guess at the structure, which DFT may not use (80 atoms): 61 s on 4 vCPUs (AMD EPYC).", "r²SCAN+rVV10 single point, 14 runs: from 10 s (80 atoms, 12 k-points, light settings) to 31 s (80 atoms, 12 k-points, spin-polarised) on 16 vCPUs (AMD EPYC), summing to 5.6 min.", "r²SCAN+rVV10 relaxation, 8 runs (80 atoms): from 29 s (12 k-points, spin-polarised, 2 steps) to 2.4 min (12 k-points, spin-polarised, 16 steps) on 16 vCPUs (AMD EPYC), summing to 9.6 min.", "r²SCAN+rVV10 single point with band energies, 3 runs (80 atoms, 48 k-points, spin-polarised): from 84 s (bands at 19 k-points) to 1.9 min (bands at 58 k-points) on 16 vCPUs (AMD EPYC), summing to 4.8 min.", "Together these used 5.4 vCPU-hours."]}}